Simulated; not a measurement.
{"formula": "NaSr2YSe4", "space_group": "P2/m", "property": "refractive index and optical absorption", "method": {"name": "r²SCAN+rVV10 by independent particles, moved to HSE06's gap, without excitons, local fields, phonons or spin–orbit coupling", "program": "dft", "known_error": "In our tests on 54 crystals with direct gaps over 1.2 eV, it missed the refractive index measured below the gap by 3% on average, while Abbe numbers were about a quarter too high, and absorption near the edge was often only half the measured."}, "notes": ["The onsets share the error of HSE06's gap. In our tests on 150 semiconductors to which it gave 1 to 4 eV, HSE06 missed the measured gap by 0.3 eV on average, and was up to about 1 eV too narrow in ionic ones.", "The remaining notes are on the crystal's structure and ground state.", "The gap in r²SCAN+rVV10 is typically 20 to 30% too narrow, by our tests."], "caution": "Some of these results are doubtful; see the notes after them.", "values": {"refractive_index_at_long_wavelengths": 2.29, "electronic_permittivity": 5.26, "refractive_index_at_589_nm": 2.44, "refractive_index_at_589_nm_by_polarisation": {"at 44° from c": 2.39, "along b": 2.43, "at 25° from a": 2.5}, "birefringence_at_long_wavelengths": 0.076, "birefringence_at_589_nm": 0.104, "abbe_number": null, "onset_of_direct_absorption_at_1_per_μm_eV": 3.31, "onset_above_band_gap_eV": 1.15, "onset_of_direct_absorption_at_10_per_μm_eV": 3.44, "direct_absorption_at_589_nm_per_μm": 0, "efficiency_of_an_ideal_solar_cell_0.5_μm_thick_by_direct_absorption_percent": 2.7}, "structure": {"cell": {"a": 7.341, "b": 4.275, "c": 7.392, "beta": 108.76}, "sites": [["Na", "1a", 0, 0, 0], ["Sr", "1e", 0.5, 0.5, 0], ["Sr", "1g", 0.5, 0, 0.5], ["Y", "1f", 0, 0.5, 0.5], ["Se", "2m", 0.2298, 0, 0.737], ["Se", "2n", 0.2359, 0.5, 0.2576]], "relaxed_in": "r²SCAN+rVV10", "starting_structure": "a calculated one from the Alexandria database"}, "ground_state": {"method": "r²SCAN+rVV10", "program": "dft", "energy_above_hull_meV_per_atom": 51, "magnetic_order": "none"}, "notes_on_the_results": {"notes": ["Every transition is moved up by 0.48 eV, which makes the least direct gap 2.16 eV, as in HSE06. That is also its band gap.", "The transition across r²SCAN+rVV10's least direct gap, at Γ, is forbidden or nearly so: its Kane energy 2|p|²/m is under 0.01 eV. The first transition at that point whose mean Kane energy is 1 eV or more lies 1.16 eV higher.", "Direct absorption that is under 1 per μm, but can still matter in a thick piece, begins at the least direct gap of 2.16 eV.", "The polarisations' onsets lie close together: their spread, from where one reaches 1 per μm to where all do, is 0.07 eV.", "Up to 9 eV, the mean ε₂, smoothed by 0.1 eV, has peaks of 6.2 at 4.3 eV and 7.9 at 6.4 eV.", "The mean index rises by 0.1302 from 656 to 486 nm, for an Abbe number of 11.1, which doesn't count, since the crystal absorbs at or near those wavelengths.", "Sunlight (AM1.5G) offers 11.4 mA/cm² above the band gap of 2.16 eV, of which a film 500 nm thick on a mirror, with no reflection at its front, absorbs 1.6. With only the radiative loss of a perfect absorber with that gap, a film's efficiency would be 2.7%.", "Spin–orbit coupling, which is left out, narrows the least direct gap by 0.13 eV, and may move the onsets by as much. The absorption at 589 nm could then be much stronger."]}, "run_times": {"this_property": ["HSE06 single point with band energies (8 atoms, 48 k-points, bands at 4 k-points): 25 s on 16 vCPUs (Intel Xeon).", "r²SCAN+rVV10 single point with independent-particle optics (8 atoms, 80 k-points, 107 bands, k·p interpolation between the k-points): 88 s on 4 vCPUs (Intel Xeon).", "r²SCAN+rVV10 single point with independent-particle optics (8 atoms, 80 k-points, 1 k-point for the optics, 31 empty bands): 33 s on 4 vCPUs (Intel Xeon).", "Together these used 15 vCPU-minutes."]}}